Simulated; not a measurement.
{"formula": "Y3(BO3)S3", "space_group": "P-1", "property": "relaxed structure and formation energy", "method": {"name": "r²SCAN", "program": "dft", "known_error": "On compounds other than oxides and halides in our tests, it missed measured formation enthalpies by 0.06 eV per atom and volumes by 1.6% on average. Its competing phases and elements may have used one too. Put on one zero, their energies agreed within 0.13 meV per atom in nine of ten, but about one magnetic run in fifty ended in another state."}, "notes": ["A learned potential took the relaxation's first steps, and DFT finished it. No distortion of lower symmetry was looked for, except any that an order of spins or orbitals brings, so the crystal may be unstable against one.", "The hull is built from a list of measured and predicted phases of these elements, in the same method. Most of those were relaxed by a learned potential and then loosely by DFT, which in a few left the potential's cell as it was.", "In our tests the cohesive energies of 22 transition metals missed by 0.4 eV per atom on average, and a compound carries its elements' errors in proportion.", "A label such as Y1 counts that element's sites, in the structure's order.", "Our list of phases has no other structure of this formula, so none was compared.", "The gap in r²SCAN is typically 20 to 30% too narrow, by our tests."], "values": {"formation_energy_eV_per_atom": -2.878, "energy_above_hull_meV_per_atom": 15, "cohesive_energy_eV_per_atom": 6.47, "band_gap_eV": 1.95, "gap_is_direct": false, "least_direct_gap_eV": 1.97, "density_g_per_cm3": 4.27, "volume_Å3_per_atom": 16.39, "magnetic_order": "none", "dimensions_of_bonding": 3, "is_polar": false, "nearest_neighbours_Å": {"B–O": 1.37, "Y–O": 2.23, "Y–S": 2.72}, "neighbours": {"Y1": "3 O (1 at 2.43, 1 at 2.48 and 1 at 2.53 Å) and 6 S at 2.82 to 3.07 Å", "Y2": "4 O at 2.23 to 2.51 Å and 3 S (1 at 2.72, 1 at 2.78 and 1 at 2.86 Å) [1 more O at 3.01 Å]", "Y3": "1 O at 2.37 Å and 6 S at 2.75 to 2.82 Å", "B": "3 O (1 at 1.37 and 2 at 1.38 Å)", "O1": "1 B at 1.37 Å and 2 Y at 2.23 and 2.30 Å", "O2 and O3": "1 B at 1.38 Å and 3 Y at 2.33 to 2.53 Å", "S1, S2 and S3": "5 Y at 2.72 to 3.07 Å"}, "shortest_distances_of_other_pairs_Å": {"Y–B": 2.76, "Y–Y": 3.69}, "lowest_mixture_of_other_formulas": [{"formula": "Y2S3", "space_group": "Ia-3", "share_of_atoms": 0.5, "formation_energy_eV_per_atom": -2.408, "structure_is_by_analogy": true}, {"formula": "YBO3", "space_group": "Cmcm", "share_of_atoms": 0.5, "formation_energy_eV_per_atom": -3.377, "structure_is_from": "the Materials Project"}], "energy_above_that_mixture_meV_per_atom": 15}, "structure": {"cell": {"a": 3.924, "b": 7.533, "c": 11.094, "alpha": 91.28, "beta": 91.25, "gamma": 90.41}, "sites": [["Y", "2i", 0.2307, 0.1287, 0.1784], ["Y", "2i", 0.2269, 0.7364, 0.5064], ["Y", "2i", 0.2633, 0.64, 0.1483], ["B", "2i", 0.3912, 0.0616, 0.6466], ["O", "2i", 0.2655, 0.1333, 0.5424], ["O", "2i", 0.277, 0.9006, 0.6865], ["O", "2i", 0.3182, 0.8625, 0.3021], ["S", "2i", 0.2376, 0.1257, 0.9178], ["S", "2i", 0.2511, 0.4425, 0.3601], ["S", "2i", 0.2528, 0.6164, 0.8954]], "relaxed_in": "r²SCAN", "before_relaxation": {"source": "a guess, made by putting other elements into another crystal's structure, and relaxing or resizing it with learned potentials", "space_group": "P-1", "cell": {"a": 3.955, "b": 7.546, "c": 11.064, "alpha": 91.11, "beta": 91.42, "gamma": 90.54}, "sites": [["Y", "2i", 0.2278, 0.13, 0.1789], ["Y", "2i", 0.2279, 0.7359, 0.5059], ["Y", "2i", 0.2643, 0.6411, 0.1476], ["B", "2i", 0.3909, 0.0616, 0.6471], ["O", "2i", 0.2653, 0.1359, 0.5432], ["O", "2i", 0.2752, 0.9008, 0.6864], ["O", "2i", 0.3162, 0.8655, 0.3021], ["S", "2i", 0.2353, 0.1258, 0.9195], ["S", "2i", 0.2503, 0.4422, 0.3598], ["S", "2i", 0.2543, 0.6159, 0.895]]}}, "notes_on_the_results": {"notes": ["Through its 3 O and 6 S, Y1 shares faces with 4 Y, edges with 6 Y and 1 B, and corners with 6 Y and 1 B. Through its 4 O and 3 S, Y2 shares edges with 7 Y and 1 B, and corners with 4 Y and 2 B. Through its 1 O and 6 S, Y3 shares faces with 2 Y, edges with 7 Y, and corners with 6 Y and 1 B. Through its 3 O, B shares edges with 2 Y, and corners with 4 Y.", "The formation energy is relative to hcp Y (ferromagnetic in r²SCAN, unlike the real metal; the moments lower that metal by about 40 meV per Y atom), α-rhombohedral B, O₂ molecules and orthorhombic S₈.", "The Y₂S₃ in the mixture lies 9 meV per atom below a measured form, which is in space group P2_1/m (COD 4030479).", "The relaxed crystal is itself among the listed phases, one built by analogy with a form of Sm₃BO₃S₃.", "No moments survive from a start with parallel spins.", "The band gap is indirect, from Γ to the zone-boundary point k = (0, 0, 0.5). At their nearest, the two edges' k-points lie 0.28 Å⁻¹ apart. The least direct gap lies at Γ. Here k is in the reciprocal axes of the conventional cell."]}, "run_times": {"relaxation_and_ground_state": ["The learned potential PET-MAD, first guess at the structure, which DFT may not use (20 atoms): 13 s on 4 vCPUs (AMD EPYC).", "r²SCAN single point, 2 runs (20 atoms): 12 s (30 k-points, spin-polarised) and 12 s (120 k-points) on 16 vCPUs (AMD EPYC).", "r²SCAN relaxation (20 atoms, 30 k-points, 7 steps): 8 s on 16 vCPUs (AMD EPYC).", "r²SCAN single point with band energies, 2 runs (20 atoms, 30 k-points): 9 s (bands at 29 k-points) and 15 s (bands at 130 k-points) on 16 vCPUs (AMD EPYC).", "Together these used 16 vCPU-minutes."]}}